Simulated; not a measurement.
{"formula": "Li3PO4", "space_group": "Pmn2_1", "property": "band gap", "method": {"name": "HSE06, without phonons or spin–orbit coupling, but for the values that name the coupling", "program": "dft"}, "notes": ["Coordinates of k are in the reciprocal axes of the conventional cell."], "structure": {"cell": {"a": 6.086, "b": 5.213, "c": 4.83}, "sites": [["Li", "2a", 0, 0.1581, 0], ["Li", "4b", 0.2473, 0.3272, 0.5009], ["P", "2a", 0, 0.8254, 0.509], ["O", "2a", 0, 0.1065, 0.4072], ["O", "2a", 0, 0.8198, 0.8285], ["O", "4b", 0.2082, 0.6865, 0.4026]], "relaxed_in": "r²SCAN", "starting_structure": "a measured one from the Crystallography Open Database"}, "values": {"band_gap_eV": 8.01, "gap_type": "indirect", "valence_top_at": "zone-boundary point k = (0, 0.5, 0)", "conduction_bottom_at": "Γ", "least_direct_gap_eV": 8.13, "least_direct_gap_at": "Γ", "band_gap_with_spin_orbit_eV": 8.01}, "measured": ["Measured on Li3PO4 (Pnma): optical gap 8.37 eV (single crystal, 78 K, optical absorption edge at K = 100 cm-1).", "Measured on Li3PO4 (Pnma): optical gap 8.16 eV (single crystal, 293 K, optical absorption edge at K = 100 cm-1)."], "ground_state": {"method": "r²SCAN", "program": "dft", "energy_above_hull_meV_per_atom": 0, "band_gap_eV": 6.83, "magnetic_order": "none"}, "notes_on_the_results": {"notes": ["Spin–orbit coupling doesn't change the gap in r²SCAN on this structure, and so is taken not to change HSE06's."], "on_the_method": {"known_error": "In our tests on 19 crystals other than halides to which it gave over 6 eV, HSE06 missed the measured gap, mostly an edge of absorption, by 0.65 eV on average, and was usually too narrow."}}, "run_times": {"this_property": ["HSE06 single point with band energies (16 atoms, 36 k-points, bands at 8 k-points): 14 s on 16 vCPUs (AMD EPYC).", "r²SCAN+SOC single point with band energies (16 atoms, 72 k-points, with a search for the band edges over many further k-points): 22 s on 16 vCPUs (AMD EPYC).", "Together these used 9.6 vCPU-minutes.", "Of these, the runs added for a study of the band edges with spin–orbit coupling (methods run: r²SCAN+SOC) used 5.9 vCPU-minutes.", "A calculation may also rest on runs that weren't added for it."]}}